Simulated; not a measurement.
{"material": "amorphous Sn₁₃Se₈₇", "family": "infrared chalcogenide glasses", "design": {"base": "Se", "second": "Sn", "second_percent": 13, "third": null, "third_percent": 0, "fourth": null, "fourth_percent": 0}, "nominal_atomic_percent": {"Se": 87.0, "Sn": 13.0}, "method": "One cell of this glass, which learned potentials quenched from the melt and DFT then relaxed. One cell's values scatter about the glass's. The melts were cooled under a load, which was chosen to bring six trial glasses near their measured densities. So fast a quench leaves more disorder than a real glass has, and the composition may really crystallise or unmix. VASP then calculated the cells in r²SCAN+rVV10 at one k-point, without spin. A learned potential proposes how the ions follow a strain or a field, and directions in which it slides are pinned. That can leave one cell's modulus a fifth too high. The moduli are Voigt's averages, an upper bound. Neighbours are counted within 0.4 Å of the sum of their covalent radii but not across four-membered rings, and their means are over the atoms. The mean bond length averages each kind of bond's median. The formation energy is from the elements' crystals and molecules, with no correction. The electrons' responses are plain r²SCAN's. The spectrum is of independent electrons on a finer mesh, with the empty bands raised by HSE06's shift. Tauc's line is fitted where α is 100,000 to 400,000 per cm. The index is at 1550 nm, from that spectrum alone. The index leaves out the defects' absorption, below the Tauc gap or under 0.25 eV in r²SCAN. A nearly gapless cell's index can be a fifth from the others'.", "check_against_measurements": {"summary": "Against measurements on chalcogenide films and glasses, this method's mean error, and its root-mean-square error in a change, were: density 3% low and 4% (32 cases, and 1 with no value); Young's modulus 14% low and 20% (32 cases); index 7% high and 11% (18 cases); dielectric constant κ 4% high and 24% (8 cases, and 2 with no value); Tauc gap 22% low and 29% (27 cases). Over amorphous materials of all sorts, they were 1% high and 2% for 50 bond lengths, and 1% high and 13% for 53 coordination numbers. Between like materials the Tauc gap did no better than predicting no change. There were too few cases to judge dielectric constant κ. No formation energy or thermal conductivity was compared.", "properties": {"density": {"bar": "met", "least_change_taken_as_resolved": "10%"}, "Young's modulus": {"bar": "missed, with an error in a change of 20%, against a bar of 13% and 44% for predicting no change", "least_change_taken_as_resolved": "22%"}, "refractive index": {"bar": "missed, with an error in a change of 11%, against a bar of 3.5% and 22% for predicting no change", "least_change_taken_as_resolved": "13%"}, "mean bond length": {"bar": "missed, with an error in a change of 2.7% among films, against a bar of 2% and 22% for predicting no change", "least_change_taken_as_resolved": "4%"}, "mean coordination number": {"bar": "missed, with an error in a change of 13% (15% among films), against a bar of 10% and 69% for predicting no change", "least_change_taken_as_resolved": "17%"}}, "failed": {"Tauc gap, between like materials": "an error in a change of 29%, against a bar of 9% and 24% for predicting no change"}}, "atoms_in_the_cell": {"Se": 87, "Sn": 13}, "density_g_per_cm3": 4.435, "youngs_modulus_gpa": 12.984, "mean_coordination": 2.28, "mean_bond_length_angstrom": 2.456, "formation_energy_ev_per_atom": -0.057, "static_dielectric_constant": 9.707, "refractive_index": 2.687, "tauc_gap_ev": 1.421, "bulk_modulus_gpa": 11.831, "shear_modulus_gpa": 4.929, "electronic_dielectric_constant": 7.031, "hse06_gap_between_levels_at_gamma_ev": 1.323, "failures": [], "structure_from_the_learned_potential": {"cubic_cell_side_angstrom": 14.531, "positions_angstrom": {"Se": [[11.502, 0.371, 6.251], [2.609, 8.76, 9.272], [8.614, 5.524, 10.485], [8.597, 13.281, 11.528], [0.218, 10.275, 3.031], [7.076, 8.754, 1.572], [5.602, 13.658, 14.336], [2.585, 4.998, 0.33], [8.037, 0.812, 10.723], [10.277, 7.343, 12.813], [8.611, 8.936, 12.465], [14.267, 4.86, 4.853], [2.949, 1.496, 13.218], [4.692, 5.522, 7.642], [8.055, 4.214, 8.613], [2.195, 12.6, 12.143], [2.414, 2.883, 6.569], [5.834, 13.39, 7.85], [12.918, 1.691, 9.689], [12.391, 8.233, 12.394], [12.209, 6.083, 9.478], [14.464, 6.905, 9.29], [13.011, 13.563, 0.076], [12.294, 7.089, 3.586], [9.156, 3.405, 1.331], [12.278, 13.173, 7.638], [12.372, 1.975, 13.703], [9.128, 3.037, 5.158], [4.791, 1.777, 11.816], [6.823, 2.773, 4.993], [10.867, 13.661, 12.121], [1.943, 13.617, 1.124], [5.518, 5.317, 12.462], [14.334, 12.683, 6.583], [3.896, 12.233, 10.478], [12.37, 9.044, 6.126], [8.797, 7.452, 7.319], [1.001, 13.967, 3.263], [9.645, 11.467, 8.286], [4.836, 8.912, 12.093], [5.427, 11.194, 11.864], [1.495, 0.256, 11.846], [14.374, 2.809, 14.479], [4.149, 0.373, 3.574], [5.654, 2.899, 0.643], [1.106, 10.434, 8.362], [1.125, 4.897, 9.269], [5.593, 1.193, 8.113], [6.909, 12.915, 5.799], [4.353, 10.555, 2.886], [11.218, 3.86, 12.817], [10.045, 2.918, 8.764], [12.095, 1.914, 3.158], [8.254, 6.646, 5.168], [7.735, 4.539, 12.411], [7.957, 8.643, 10.123], [13.694, 11.459, 11.219], [4.328, 8.613, 14.343], [5.593, 9.382, 6.365], [8.264, 14.43, 2.909], [10.001, 4.304, 3.312], [11.529, 11.361, 12.051], [8.908, 11.901, 0.339], [0.768, 1.346, 6.015], [11.651, 10.3, 0.957], [12.258, 5.75, 1.591], [7.054, 4.478, 1.629], [4.556, 3.893, 10.859], [7.601, 10.762, 9.267], [1.853, 7.779, 5.351], [11.437, 12.493, 3.699], [12.426, 4.431, 6.199], [13.515, 10.102, 9.214], [9.149, 0.78, 8.611], [3.354, 1.771, 8.444], [9.34, 14.166, 0.856], [1.331, 6.651, 13.785], [6.587, 11.792, 0.793], [1.842, 4.571, 2.498], [13.18, 8.818, 0.035], [0.386, 12.187, 0.135], [8.939, 10.166, 4.186], [2.813, 11.967, 6.116], [4.83, 6.308, 3.55], [2.019, 8.731, 0.156], [8.74, 7.137, 1.569], [0.776, 4.227, 11.526]], "Sn": [[3.686, 7.835, 7.108], [13.068, 14.198, 2.587], [6.32, 8.396, 4.082], [6.02, 0.651, 1.85], [10.513, 8.681, 2.641], [9.909, 9.657, 6.507], [13.12, 2.161, 7.178], [12.837, 3.998, 10.849], [13.226, 11.123, 4.873], [4.718, 12.596, 4.502], [13.813, 3.789, 2.388], [2.313, 10.081, 4.438], [6.01, 5.172, 5.479]]}}, "structure_relaxed_by_dft": {"cubic_cell_side_angstrom": 14.66, "positions_angstrom": {"Se": [[11.819, 0.474, 6.274], [2.675, 8.74, 9.13], [8.686, 5.586, 10.586], [9.512, 12.805, 11.122], [0.251, 10.223, 3.05], [6.841, 8.649, 1.775], [5.546, 13.538, 14.342], [2.654, 5.316, 0.388], [8.169, 14.645, 10.848], [10.358, 7.455, 12.934], [8.978, 9.292, 12.469], [14.379, 5.038, 4.817], [3.01, 1.524, 13.554], [4.837, 5.635, 7.946], [7.882, 4.196, 8.869], [1.949, 12.852, 12.401], [2.508, 2.947, 6.745], [5.632, 13.495, 7.926], [12.898, 1.816, 9.797], [12.565, 8.015, 12.493], [12.35, 6.1, 9.581], [14.655, 6.779, 9.289], [12.864, 13.897, 0.284], [12.32, 7.23, 3.375], [9.303, 3.31, 1.516], [12.487, 13.407, 7.719], [12.374, 2.065, 13.91], [9.485, 3.119, 5.364], [4.726, 1.884, 11.988], [7.209, 2.661, 5.612], [11.607, 13.75, 11.799], [1.696, 13.707, 1.335], [5.641, 5.457, 12.723], [14.492, 12.765, 6.648], [3.352, 12.431, 10.49], [12.479, 9.083, 5.916], [8.998, 7.623, 7.51], [0.772, 13.952, 3.51], [9.84, 11.56, 8.202], [4.818, 9.268, 11.905], [5.266, 11.543, 11.469], [1.379, 0.445, 12.246], [14.408, 2.85, 0.052], [4.03, 0.42, 3.486], [5.822, 2.768, 0.444], [1.063, 10.245, 8.135], [1.12, 4.737, 9.503], [5.505, 1.191, 8.343], [6.786, 13.173, 5.905], [4.399, 10.819, 2.787], [11.279, 4.009, 13.016], [9.779, 2.721, 8.9], [12.152, 2.085, 3.277], [8.516, 6.572, 5.427], [7.834, 4.663, 12.574], [8.175, 8.808, 10.221], [14.311, 11.292, 10.854], [4.495, 9.062, 14.195], [5.694, 9.405, 6.34], [7.977, 14.639, 3.028], [9.862, 4.472, 3.453], [12.524, 11.633, 12.281], [9.14, 12.427, 0.272], [0.772, 1.501, 6.165], [11.474, 10.307, 0.665], [12.362, 5.835, 1.406], [7.04, 4.073, 1.914], [4.498, 4.063, 11.179], [7.792, 10.857, 9.184], [2.066, 7.802, 5.154], [11.507, 12.572, 3.805], [12.647, 4.671, 6.34], [13.62, 9.812, 9.034], [8.802, 0.641, 8.644], [3.293, 1.842, 8.684], [9.335, 0.01, 1.128], [1.448, 6.993, 13.984], [6.905, 11.877, 0.656], [1.806, 4.719, 2.501], [13.229, 8.945, 14.648], [0.062, 12.425, 0.309], [8.917, 10.113, 4.138], [2.864, 12.034, 6.082], [5.118, 5.986, 3.925], [2.218, 9.113, 0.095], [8.581, 7.129, 1.448], [0.677, 4.257, 11.805]], "Sn": [[3.789, 7.804, 7.01], [13.017, 14.437, 2.789], [6.577, 8.137, 4.302], [5.848, 0.504, 1.67], [10.42, 8.682, 2.434], [10.067, 9.734, 6.412], [13.284, 2.369, 7.309], [12.902, 4.068, 11.058], [13.41, 11.252, 4.843], [4.686, 12.798, 4.441], [13.872, 3.952, 2.403], [2.433, 10.185, 4.343], [6.329, 5.056, 5.947]]}}, "run_times": ["melt and quench on a learned NEP in LAMMPS, and an anneal on PET-MAD-S 1.6, 6 runs (100 atoms): 993 to 1,337 s each on 4 vCPUs (AMD EPYC, Intel Xeon).", "r²SCAN+rVV10 relaxation in VASP, 6 runs (100 atoms): 305 to 1,516 s each on 16 vCPUs (AMD EPYC, Intel Xeon).", "r²SCAN response to a field in VASP, with no result: 118 s on 16 vCPUs (AMD EPYC).", "r²SCAN+rVV10 elastic constants in VASP, 6 runs (100 atoms): 711 to 1,106 s each on 16 vCPUs (AMD EPYC, Intel Xeon).", "HSE06 levels in VASP, 4 runs (100 atoms): 170 to 297 s each on 16 vCPUs (AMD EPYC, Intel Xeon).", "r²SCAN optical spectrum in VASP, 4 runs (100 atoms): 382 to 785 s each on 16 vCPUs (AMD EPYC).", "r²SCAN response to a field in VASP, 3 runs (100 atoms): 1,708 to 2,607 s each on 16 vCPUs (AMD EPYC).", "r²SCAN+rVV10 force constants in VASP, 3 runs (100 atoms): 370 to 647 s each on 16 vCPUs (AMD EPYC)."]}